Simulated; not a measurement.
{"formula": "CaPu4O12", "space_group": "C2/m", "property": "electric field gradients and quadrupole couplings", "method": {"name": "r²SCAN+U (U = 1 eV on Pu)", "program": "dft", "known_error": "In our tests on 74 crystals, none a known magnet or with a U, 83 quadrupole couplings lay typically 10% from the measured ones, but small ones can be far off, and in four salts with nearly degenerate d orbitals Fe's Mössbauer splittings were mostly 1.6 to 3 times too large."}, "notes": ["The gradients are for atoms at rest. Vzz is the tensor's principal value of largest size. A coupling is the size of eQVzz/h, for the isotope's tabulated quadrupole moment Q (Stone, IAEA, INDC(NDS)-0833, 2021). A site's number counts its element's sites in the structure's order.", "Spin–orbit coupling is left out, which can move the gradients at and beside Pu. In our tests it moved some heavy elements' by next to nothing, and Bi's in Bi₂Se₃ by over half.", "The gradients are those of the magnetic state, whose order, uneven filling of the orbitals or slight distortion can give a site a gradient or an asymmetry that the structure's symmetry forbids. Where it makes a site's atoms differ, the largest is given. An NQR line leaves out the hyperfine field of that order, which would split it.", "The remaining notes are on the crystal's structure and ground state.", "r²SCAN+U can choose the wrong magnetic order, or give one to a crystal that really has none.", "With a U, an order of the f orbitals can distort a crystal far more than it really does."], "caution": "Some of these results are doubtful; see the notes after them.", "structure": {"cell": {"a": 11.335, "b": 8.236, "c": 8.12, "beta": 133.51}, "sites": [["Ca", "2a", 0, 0, 0], ["Pu", "4e", 0.25, 0.25, 0], ["Pu", "4f", 0.25, 0.25, 0.5], ["O", "4i", 0.226, 0, 0.4124], ["O", "4i", 0.2383, 0, 0.0547], ["O", "8j", 0.0188, 0.25, 0.8347], ["O", "8j", 0.1986, 0.2007, 0.6641]], "relaxed_in": "r²SCAN+U (U = 1 eV on Pu)", "starting_structure": "a calculated one from the Alexandria database"}, "values": {"sites": {"Ca": {"Vzz_1e21_V_per_m2": 2.19, "asymmetry": 0.82, "isotope": "43Ca", "quadrupole_coupling_size_MHz": 2.16, "highest_NQR_line_MHz": 0.43}, "Pu1": {"Vzz_1e21_V_per_m2": null}, "Pu2": {"Vzz_1e21_V_per_m2": null}, "O1": {"Vzz_1e21_V_per_m2": -4.68, "asymmetry": 0.87, "Vzz_axis": "at 79° to its shortest bond (to Pu)", "isotope": "17O", "quadrupole_coupling_size_MHz": 2.9, "highest_NQR_line_MHz": 0.783}, "O2": {"Vzz_1e21_V_per_m2": -4.83, "asymmetry": 0.63, "Vzz_axis": "at 85° to its shortest bond (to Pu)", "isotope": "17O", "quadrupole_coupling_size_MHz": 2.99, "highest_NQR_line_MHz": 0.842}, "O3": {"Vzz_1e21_V_per_m2": 4.5, "asymmetry": 0.45, "Vzz_axis": "towards a neighbouring Pu", "isotope": "17O", "quadrupole_coupling_size_MHz": 2.79, "highest_NQR_line_MHz": 0.807}, "O4": {"Vzz_1e21_V_per_m2": 5.51, "asymmetry": 0.3, "Vzz_axis": "towards a neighbouring Pu", "isotope": "17O", "quadrupole_coupling_size_MHz": 3.41, "highest_NQR_line_MHz": 1.01}}}, "ground_state": {"method": "r²SCAN+U", "program": "dft", "energy_above_hull_meV_per_atom": 177, "magnetic_order": "ferromagnetic"}, "notes_on_the_results": {"notes": ["In 10²¹ V/m², Vzz comes out as −54.5 (asymmetry 0.56) at Pu1 and +85.6 (asymmetry 0.75) at Pu2. That isn't given as a value, since the f shell may be partly filled, and this calculation can't be relied on for which of its orbitals are filled.", "By Löwdin's projections, O1's p orbital along the axis of Vzz holds 1.65 electrons, and the two across it 1.54 each on average; O2's p orbital along the axis of Vzz holds 1.69 electrons, and the two across it 1.55 each on average; O4's p orbital along the axis of Vzz holds 1.42 electrons, and the two across it 1.56 each on average. These counts move charge from anions to cations, so they compare only between sites with like neighbours, and to about 0.03 electron. In our tests an imbalance of under 0.2 electron followed the gradient poorly.", "Where the asymmetry is near 1, Vzz's sign and axis say little.", "The remaining notes are on the crystal's structure and ground state.", "The crystal's relaxation began in space group I4/mmm with 17 atoms in the primitive cell, and didn't keep that symmetry.", "The ground state's moments on plutonium are the spins alone, without the orbital moments that spin–orbit coupling brings. The real moments on plutonium, and their order, may be quite different, or they may vanish.", "The electrons with a U may settle in several states, and this is the lowest that a search found in this cell."]}, "run_times": {"this_property": ["r²SCAN+U single point with electric field gradients (17 atoms, 192 k-points, spin-polarised): 1.9 min on 16 vCPUs (Intel Xeon).", "r²SCAN+U single point (17 atoms, 192 k-points, spin-polarised): 1.8 min on 16 vCPUs (Intel Xeon).", "Together these used 59 vCPU-minutes."]}}